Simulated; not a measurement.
{"material": "amorphous SiO₂ on Ga₂AsSb", "family": "amorphous insulators on silicon, germanium and other cubic channels", "design": {"channel": "Ga2AsSb", "host": "Si", "guest": null, "share": 0.1, "nitrogen": 0}, "what": "one periodic stack of amorphous SiO₂ and Ga₂AsSb(001), with two interfaces", "formula": "Ga48As20O118Sb20Si53", "method": "A stack is periodic, with two abrupt interfaces on Ga₂AsSb(001), and has no native oxide, interlayer, hydrogen or fixed charge. Both of the channel's faces end in Ga. The insulator has just enough extra anions to take the electrons of the faces' cut bonds. The channel is an unstrained, ordered cell of eight atoms, and not a random alloy. The insulator was melted and quenched between the faces by the learned potential PET-MAD, with every mass set to 25 u, under restraints that keep the channel whole, its back bonds free of anions, the anions apart and the film unpolarised. Then r²SCAN relaxed it for up to about eight steps at one k-point, with the channel's inner planes held, and lined up the two sides by the potentials at their atoms. The insulator's edges are medians over 6 cells of the glass alone, which PET-MAD quenched and r²SCAN relaxed. They are from PBE0 with 1/ε∞ of exact exchange, in one snapshot of PET-MAD's zero-point and 300 K vibrations. The channel's edges are HSE06's at r²SCAN's lattice, with the valence edge raised as spin–orbit coupling raises r²SCAN's. The code is our DFT code, but for the channel's lattice and spin–orbit shift and the glass's ε∞, which are VASP's.", "check_against_measurements": {"summary": "This method failed its check, against internal photoemission from one group on 12 channels and photoemission from seven groups on silicon. Between channels, a change in the insulator's conduction edge over the channel's valence edge was 0.68 eV off (root mean square), where 0.5 was allowed and predicting no change gives 0.70. A change of insulator was 0.69 eV off for electrons, against 0.64, and 0.87 for holes, against 0.92. Without silica, both were about twice as far off as predicting no change. Against internal photoemission, the conduction edges of insulators other than silica lay 0.5 eV too low on silicon, on average, and 0.5 eV too high on germanium. Barriers for holes were 0.7 eV too high on average, and Al₂O₃'s and HfO₂'s on silicon 0.9 to 2.3 eV too high. Nine of the alloy channels weren't compared, SiGe among them. The channel's gap, which the barrier for electrons subtracts, is unchecked, as are the density, the permittivity and the bonds.", "properties": {}}, "caveats": ["The potential feels no long-range field, and it sets where the ions near the interface end up, and so the interface's dipole. Melting eight pairs again in r²SCAN moved their mean barriers by up to 0.7 eV, and the standard errors leave that out.", "A stack has a gap if r²SCAN gives it over 0.3 eV at its one k-point. The others are averaged in, and the mean is unsound if they are the majority.", "By our own rule, a cell is partly crystallised if its cations' strongest Bragg peak is over half a perfect crystal's. Glassy ones have 0.15 to 0.4 of it, and some lie between.", "The hybrid's gaps of these glasses can miss those of real films by about 2 eV either way. Silica's is 9.9 eV against a measured 8.9 (Afanas'ev and Stesmans, 2000)."], "this_stack": {"electron_barrier_ev": 3.557, "hole_barrier_ev": 5.868, "r2scan_gap_at_one_k_point_ev": 0.936}, "mean_of_all_stacks": {"electron_barrier_ev": 3.805, "hole_barrier_ev": 5.62, "percent_with_a_gap": 80.0}, "partly_crystallised": false, "strongest_bragg_peak_of_the_cations": 0.18, "mean_atom_of_the_channel_faces": {"bonds_to_insulator_anions": 1.812, "bonds_to_insulator_cations": 0.0, "bonds_along_the_face": 0.0, "share_with_under_four_bonds": 0.188}, "largest_force_left_ev_angstrom": 0.112, "quench_ps": 13.8, "structure_from_learned_potential": {"lattice_angstrom": [[11.814, 0.0, 0.0], [0.0, 11.814, 0.0], [0.0, 0.0, 32.485]], "sites_fractional": [["Ga", 0.9875, 0.9921, 0.4457], ["Ga", 0.195, 0.2162, 0.462], ["Ga", 0.0324, 0.5401, 0.4587], ["Ga", 0.2056, 0.7685, 0.4611], ["Ga", 0.5702, 0.0128, 0.4656], ["Ga", 0.7186, 0.2537, 0.4587], ["Ga", 0.5304, 0.5295, 0.454], ["Ga", 0.7173, 0.7395, 0.4383], ["As", 0.1223, 0.3767, 0.4149], ["Sb", 0.3751, 0.1138, 0.4231], ["As", 0.1155, 0.8752, 0.4041], ["Sb", 0.3657, 0.6435, 0.417], ["As", 0.6149, 0.3778, 0.4098], ["Sb", 0.8657, 0.1428, 0.4099], ["As", 0.6214, 0.8922, 0.4041], ["Sb", 0.8812, 0.6226, 0.4079], ["Ga", 0.0101, 0.2557, 0.365], ["Ga", 0.2459, 0.0042, 0.3667], ["Ga", 0.0089, 0.7471, 0.3612], ["Ga", 0.2465, 0.5047, 0.3683], ["Ga", 0.4972, 0.2444, 0.3686], ["Ga", 0.7474, 0.0091, 0.3621], ["Ga", 0.501, 0.7488, 0.3649], ["Ga", 0.7384, 0.4955, 0.3648], ["As", 0.125, 0.125, 0.3182], ["Sb", 0.375, 0.375, 0.3182], ["As", 0.125, 0.625, 0.3182], ["Sb", 0.375, 0.875, 0.3182], ["As", 0.625, 0.125, 0.3182], ["Sb", 0.875, 0.375, 0.3182], ["As", 0.625, 0.625, 0.3182], ["Sb", 0.875, 0.875, 0.3182], ["Ga", 0.0087, 0.0, 0.2727], ["Ga", 0.2413, 0.25, 0.2727], ["Ga", 0.0087, 0.5, 0.2727], ["Ga", 0.2413, 0.75, 0.2727], ["Ga", 0.5087, 0.0, 0.2727], ["Ga", 0.7413, 0.25, 0.2727], ["Ga", 0.5087, 0.5, 0.2727], ["Ga", 0.7413, 0.75, 0.2727], ["As", 0.125, 0.375, 0.2273], ["Sb", 0.375, 0.125, 0.2273], ["As", 0.125, 0.875, 0.2273], ["Sb", 0.375, 0.625, 0.2273], ["As", 0.625, 0.375, 0.2273], ["Sb", 0.875, 0.125, 0.2273], ["As", 0.625, 0.875, 0.2273], ["Sb", 0.875, 0.625, 0.2273], ["Ga", 0.0087, 0.25, 0.1818], ["Ga", 0.2413, 0.0, 0.1818], ["Ga", 0.0087, 0.75, 0.1818], ["Ga", 0.2413, 0.5, 0.1818], ["Ga", 0.5087, 0.25, 0.1818], ["Ga", 0.7413, 0.0, 0.1818], ["Ga", 0.5087, 0.75, 0.1818], ["Ga", 0.7413, 0.5, 0.1818], ["As", 0.125, 0.125, 0.1364], ["Sb", 0.375, 0.375, 0.1364], ["As", 0.125, 0.625, 0.1364], ["Sb", 0.375, 0.875, 0.1364], ["As", 0.625, 0.125, 0.1364], ["Sb", 0.875, 0.375, 0.1364], ["As", 0.625, 0.625, 0.1364], ["Sb", 0.875, 0.875, 0.1364], ["Ga", 0.0216, 0.9952, 0.0931], ["Ga", 0.2428, 0.2397, 0.0872], ["Ga", 0.0162, 0.4934, 0.093], ["Ga", 0.2506, 0.7433, 0.0922], ["Ga", 0.5155, 0.9978, 0.0896], ["Ga", 0.744, 0.2443, 0.0928], ["Ga", 0.5124, 0.5012, 0.0965], ["Ga", 0.7419, 0.7487, 0.0901], ["As", 0.1155, 0.3662, 0.0446], ["Sb", 0.3909, 0.12, 0.0406], ["As", 0.1492, 0.8798, 0.0476], ["Sb", 0.3813, 0.6099, 0.0484], ["As", 0.6249, 0.3799, 0.0555], ["Sb", 0.8893, 0.1213, 0.0509], ["As", 0.6429, 0.8807, 0.0406], ["Sb", 0.8835, 0.6191, 0.0505], ["Ga", 0.9708, 0.2683, 0.9982], ["Ga", 0.292, 0.9618, 0.9955], ["Ga", 0.044, 0.7314, 0.0162], ["Ga", 0.2532, 0.4697, 0.004], ["Ga", 0.4916, 0.2988, 0.0056], ["Ga", 0.7928, 1.0, 0.9963], ["Ga", 0.4948, 0.7627, 0.0105], ["Ga", 0.7581, 0.476, 0.0099], ["Si", 0.924, 0.8838, 0.5291], ["O", 0.83, 0.5448, 0.8993], ["O", 0.5406, 0.6828, 0.5313], ["O", 0.1003, 0.6317, 0.5654], ["O", 0.8064, 0.1732, 0.8494], ["O", 0.0717, 0.4221, 0.6615], ["Si", 0.4833, 0.5152, 0.8969], ["O", 0.0564, 0.929, 0.9063], ["Si", 0.6777, 0.9114, 0.8087], ["O", 0.7697, 0.9211, 0.6403], ["O", 0.4674, 0.762, 0.7175], ["O", 0.189, 0.248, 0.6697], ["O", 0.3584, 0.8429, 0.8922], ["O", 0.8825, 0.7947, 0.9044], ["O", 0.321, 0.6276, 0.5386], ["O", 0.9506, 0.0044, 0.8399], ["O", 0.7284, 0.587, 0.9722], ["O", 0.6203, 0.1461, 0.8887], ["O", 0.6481, 0.5074, 0.7052], ["O", 0.4327, 0.6357, 0.9131], ["O", 0.4403, 0.3039, 0.8262], ["O", 0.0488, 0.6118, 0.8805], ["O", 0.2028, 0.0829, 0.5479], ["Si", 0.9704, 0.8558, 0.9353], ["Si", 0.7754, 0.5369, 0.5996], ["Si", 0.7147, 0.5862, 0.9229], ["O", 0.9973, 0.2252, 0.9456], ["Si", 0.8898, 0.7164, 0.7155], ["O", 0.708, 0.1952, 0.7432], ["Si", 0.9701, 0.6298, 0.5513], ["Si", 0.3101, 0.4829, 0.75], ["Si", 0.1669, 0.7705, 0.7185], ["O", 0.8317, 0.6259, 0.6873], ["O", 0.9748, 0.9893, 0.655], ["Si", 0.5578, 0.8157, 0.5401], ["O", 0.7523, 0.8251, 0.8374], ["O", 0.7372, 0.1213, 0.9689], ["Si", 0.3667, 0.8513, 0.5998], ["O", 0.1069, 0.0649, 0.477], ["O", 0.6145, 0.841, 0.7729], ["O", 0.5671, 0.6244, 0.7672], ["O", 0.7383, 0.4875, 0.5553], ["O", 0.3143, 0.5953, 0.777], ["O", 0.3591, 0.3634, 0.9946], ["O", 0.2766, 0.3814, 0.7798], ["Si", 0.6068, 0.0114, 0.8886], ["O", 0.6426, 0.0377, 0.5924], ["Si", 0.9965, 0.6022, 0.7616], ["Si", 0.3238, 0.0504, 0.6521], ["Si", 0.9127, 0.2344, 0.5907], ["Si", 0.3932, 0.5164, 0.6241], ["O", 0.3643, 0.9818, 0.613], ["Si", 0.8562, 0.9555, 0.6762], ["O", 0.7893, 0.1898, 0.6035], ["O", 0.9895, 0.486, 0.7374], ["O", 0.0947, 0.3061, 0.7358], ["Si", 0.1299, 0.6199, 0.9503], ["O", 0.2641, 0.7164, 0.6909], ["Si", 0.2648, 0.4006, 0.9078], ["O", 0.3444, 0.0256, 0.7841], ["O", 0.1184, 0.8822, 0.6994], ["O", 0.2358, 0.8847, 0.4991], ["O", 0.5998, 0.2968, 0.9665], ["O", 0.9976, 0.3962, 0.8906], ["O", 0.1619, 0.2866, 0.5921], ["O", 0.0944, 0.0906, 0.7171], ["O", 0.8026, 0.346, 0.4935], ["O", 0.2545, 0.4118, 0.8575], ["O", 0.504, 0.9866, 0.9203], ["O", 0.3981, 0.3862, 0.639], ["O", 0.6403, 0.1394, 0.4827], ["O", 0.9118, 0.1553, 0.7824], ["Si", 0.0975, 0.6829, 0.8421], ["Si", 0.7567, 0.8164, 0.8872], ["Si", 0.7114, 0.2392, 0.8743], ["O", 0.2458, 0.1994, 0.8244], ["O", 0.5, 0.5051, 0.8473], ["Si", 0.2811, 0.0668, 0.8264], ["Si", 0.0932, 0.0029, 0.6785], ["O", 0.4016, 0.4135, 0.9137], ["O", 0.3896, 0.1688, 0.6512], ["Si", 0.7271, 0.2544, 0.9603], ["O", 0.6551, 0.8235, 0.576], ["Si", 0.232, 0.6506, 0.5757], ["O", 0.158, 0.2767, 0.512], ["Si", 0.4732, 0.2763, 0.6476], ["Si", 0.0507, 0.2736, 0.9034], ["O", 0.5103, 0.1059, 0.7359], ["O", 0.433, 0.5906, 0.6639], ["O", 0.9979, 0.1647, 0.5604], ["Si", 0.6644, 0.1516, 0.6185], ["Si", 0.5169, 0.7505, 0.7635], ["Si", 0.8413, 0.422, 0.5305], ["O", 0.2336, 0.7001, 0.8402], ["O", 0.4336, 0.4697, 0.7304], ["O", 0.293, 0.1875, 0.7359], ["O", 0.9208, 0.7464, 0.5339], ["O", 0.5689, 0.2494, 0.6127], ["O", 0.2078, 0.4947, 0.7175], ["Si", 0.0906, 0.4253, 0.7108], ["O", 0.3906, 0.8006, 0.97], ["O", 0.907, 0.9209, 0.9719], ["Si", 0.8052, 0.1026, 0.7559], ["Si", 0.3042, 0.3232, 0.8229], ["O", 0.8772, 0.6709, 0.763], ["Si", 0.1554, 0.9845, 0.5161], ["O", 0.7691, 0.2915, 0.9149], ["O", 0.3617, 0.055, 0.8662], ["Si", 0.963, 0.5214, 0.9039], ["O", 0.4286, 0.7957, 0.6396], ["Si", 0.1027, 0.3034, 0.6367], ["Si", 0.5473, 0.3904, 0.8245], ["Si", 0.3729, 0.9746, 0.906], ["Si", 0.0584, 0.9337, 0.8558], ["O", 0.8957, 0.6001, 0.5921], ["Si", 0.3764, 0.0776, 0.7389], ["O", 0.5954, 0.4134, 0.7788], ["O", 0.2498, 0.78, 0.5932], ["O", 0.2222, 0.7011, 0.9271], ["O", 0.3463, 0.9983, 0.699], ["O", 0.2064, 0.7844, 0.7658], ["O", 0.7125, 0.9363, 0.9063], ["O", 0.6501, 0.6239, 0.4621], ["Si", 0.2952, 0.7175, 0.796], ["Si", 0.1687, 0.2054, 0.7162], ["Si", 0.9284, 0.1381, 0.8325], ["O", 0.6565, 0.1191, 0.6681], ["O", 0.1869, 0.2883, 0.9149], ["Si", 0.7284, 0.9296, 0.5917], ["O", 0.6862, 0.6147, 0.6276], ["O", 0.6091, 0.5026, 0.9151], ["O", 0.4727, 0.4855, 0.5038], ["O", 0.5884, 0.8949, 0.5018], ["Si", 0.7305, 0.5461, 0.6689], ["O", 0.0502, 0.9262, 0.5403], ["O", 0.1725, 0.9875, 0.8368], ["O", 0.4376, 0.8546, 0.5586], ["O", 0.2859, 0.0049, 0.9428], ["O", 0.0657, 0.6028, 0.8028], ["O", 0.1566, 0.6209, 0.0004], ["O", 0.94, 0.5229, 0.5174], ["O", 0.0426, 0.6921, 0.7223], ["O", 0.2142, 0.4942, 0.942], ["O", 0.7525, 0.0051, 0.7855], ["O", 0.2666, 0.5602, 0.6122], ["O", 0.0081, 0.5466, 0.95], ["Si", 0.5612, 0.5035, 0.7436], ["O", 0.98, 0.2433, 0.6344], ["O", 0.8722, 0.8432, 0.7053], ["O", 0.0243, 0.1995, 0.8616], ["Si", 0.453, 0.5797, 0.5382], ["O", 0.4177, 0.7761, 0.7977], ["O", 0.8951, 0.9146, 0.4821], ["Si", 0.3516, 0.7409, 0.9248], ["O", 0.789, 0.4481, 0.6401], ["O", 0.1151, 0.6534, 0.48], ["O", 0.5406, 0.2885, 0.6919], ["Si", 0.3986, 0.7168, 0.6777], ["O", 0.4742, 0.5309, 0.5848], ["O", 0.6524, 0.3382, 0.849], ["O", 0.818, 0.3348, 0.9895], ["O", 0.6825, 0.7115, 0.9052], ["O", 0.0409, 0.8053, 0.8392], ["Si", 0.6058, 0.1774, 0.71], ["O", 0.9035, 0.3565, 0.5682], ["O", 0.5893, 0.9692, 0.8411], ["O", 0.8388, 0.0485, 0.7119], ["O", 0.0413, 0.754, 0.9586], ["O", 0.1873, 0.0417, 0.6463], ["Si", 0.1312, 0.2027, 0.5523], ["O", 0.8386, 0.9409, 0.5626]]}, "structure_after_r2scan": {"lattice_angstrom": [[11.814, 0.0, 0.0], [0.0, 11.814, 0.0], [0.0, 0.0, 32.485]], "sites_fractional": [["Ga", 0.98, 0.9803, 0.442], ["Ga", 0.1875, 0.2086, 0.4567], ["Ga", 0.0275, 0.5343, 0.449], ["Ga", 0.2042, 0.7608, 0.4557], ["Ga", 0.5608, 0.9994, 0.4566], ["Ga", 0.7119, 0.2391, 0.4532], ["Ga", 0.5254, 0.5142, 0.4478], ["Ga", 0.6883, 0.7543, 0.4487], ["As", 0.1222, 0.3729, 0.4105], ["Sb", 0.3685, 0.1088, 0.4214], ["As", 0.1098, 0.8678, 0.4007], ["Sb", 0.3643, 0.6385, 0.415], ["As", 0.6141, 0.3683, 0.4055], ["Sb", 0.8676, 0.1382, 0.4081], ["As", 0.6199, 0.8856, 0.398], ["Sb", 0.861, 0.6351, 0.4126], ["Ga", 0.0089, 0.2531, 0.3629], ["Ga", 0.2412, 0.9995, 0.3656], ["Ga", 0.9977, 0.7366, 0.3614], ["Ga", 0.2452, 0.5041, 0.3661], ["Ga", 0.4935, 0.2378, 0.3664], ["Ga", 0.749, 0.0095, 0.3605], ["Ga", 0.4973, 0.7423, 0.3627], ["Ga", 0.7408, 0.4984, 0.3656], ["As", 0.125, 0.125, 0.3182], ["Sb", 0.375, 0.375, 0.3182], ["As", 0.125, 0.625, 0.3182], ["Sb", 0.375, 0.875, 0.3182], ["As", 0.625, 0.125, 0.3182], ["Sb", 0.875, 0.375, 0.3182], ["As", 0.625, 0.625, 0.3182], ["Sb", 0.875, 0.875, 0.3182], ["Ga", 0.0087, 0.0, 0.2727], ["Ga", 0.2413, 0.25, 0.2727], ["Ga", 0.0087, 0.5, 0.2727], ["Ga", 0.2413, 0.75, 0.2727], ["Ga", 0.5087, 0.0, 0.2727], ["Ga", 0.7413, 0.25, 0.2727], ["Ga", 0.5087, 0.5, 0.2727], ["Ga", 0.7413, 0.75, 0.2727], ["As", 0.125, 0.375, 0.2273], ["Sb", 0.375, 0.125, 0.2273], ["As", 0.125, 0.875, 0.2273], ["Sb", 0.375, 0.625, 0.2273], ["As", 0.625, 0.375, 0.2273], ["Sb", 0.875, 0.125, 0.2273], ["As", 0.625, 0.875, 0.2273], ["Sb", 0.875, 0.625, 0.2273], ["Ga", 0.0087, 0.25, 0.1818], ["Ga", 0.2413, 0.0, 0.1818], ["Ga", 0.0087, 0.75, 0.1818], ["Ga", 0.2413, 0.5, 0.1818], ["Ga", 0.5087, 0.25, 0.1818], ["Ga", 0.7413, 0.0, 0.1818], ["Ga", 0.5087, 0.75, 0.1818], ["Ga", 0.7413, 0.5, 0.1818], ["As", 0.125, 0.125, 0.1364], ["Sb", 0.375, 0.375, 0.1364], ["As", 0.125, 0.625, 0.1364], ["Sb", 0.375, 0.875, 0.1364], ["As", 0.625, 0.125, 0.1364], ["Sb", 0.875, 0.375, 0.1364], ["As", 0.625, 0.625, 0.1364], ["Sb", 0.875, 0.875, 0.1364], ["Ga", 0.0166, 0.9973, 0.0914], ["Ga", 0.2392, 0.2408, 0.0884], ["Ga", 0.0108, 0.4967, 0.0919], ["Ga", 0.2443, 0.7499, 0.0932], ["Ga", 0.5112, 0.9983, 0.0864], ["Ga", 0.7423, 0.2446, 0.092], ["Ga", 0.5121, 0.5023, 0.0962], ["Ga", 0.7424, 0.7484, 0.0873], ["As", 0.1063, 0.3593, 0.0452], ["Sb", 0.3819, 0.1292, 0.0374], ["As", 0.1361, 0.8705, 0.0443], ["Sb", 0.3813, 0.6235, 0.0513], ["As", 0.6179, 0.3763, 0.0532], ["Sb", 0.8792, 0.1168, 0.0466], ["As", 0.6353, 0.8745, 0.0341], ["Sb", 0.8807, 0.6152, 0.0441], ["Ga", 0.9538, 0.2636, 0.993], ["Ga", 0.2597, 0.9813, 0.996], ["Ga", 0.0428, 0.7195, 0.0053], ["Ga", 0.2553, 0.4742, 0.0168], ["Ga", 0.4766, 0.312, 0.0013], ["Ga", 0.7788, 0.0005, 0.9895], ["Ga", 0.4969, 0.7436, 0.9994], ["Ga", 0.7452, 0.4736, 0.0059], ["Si", 0.9175, 0.8709, 0.5246], ["O", 0.8087, 0.5226, 0.8996], ["O", 0.5362, 0.6506, 0.529], ["O", 0.0905, 0.6135, 0.5566], ["O", 0.7833, 0.1238, 0.8519], ["O", 0.0668, 0.4028, 0.6539], ["Si", 0.4645, 0.4804, 0.8836], ["O", 0.0384, 0.9131, 0.891], ["Si", 0.6487, 0.8981, 0.8033], ["O", 0.7534, 0.9023, 0.6372], ["O", 0.4481, 0.7332, 0.7103], ["O", 0.1743, 0.2207, 0.6615], ["O", 0.3363, 0.8161, 0.8847], ["O", 0.8613, 0.7894, 0.8981], ["O", 0.3146, 0.5977, 0.5297], ["O", 0.9355, 0.987, 0.8238], ["O", 0.6902, 0.5754, 0.9677], ["O", 0.5881, 0.1289, 0.885], ["O", 0.6305, 0.4922, 0.6966], ["O", 0.3946, 0.5974, 0.8868], ["O", 0.432, 0.2587, 0.8125], ["O", 0.0036, 0.5936, 0.8653], ["O", 0.1928, 0.0736, 0.5422], ["Si", 0.9522, 0.86, 0.9264], ["Si", 0.7637, 0.523, 0.5926], ["Si", 0.6891, 0.57, 0.9181], ["O", 0.9839, 0.2163, 0.9408], ["Si", 0.8715, 0.7023, 0.7088], ["O", 0.6813, 0.1817, 0.7356], ["Si", 0.9587, 0.6151, 0.5446], ["Si", 0.2961, 0.4618, 0.7442], ["Si", 0.1501, 0.7435, 0.7081], ["O", 0.8069, 0.6242, 0.6778], ["O", 0.9546, 0.9725, 0.6503], ["Si", 0.5603, 0.7831, 0.5345], ["O", 0.7267, 0.8151, 0.8317], ["O", 0.712, 0.1242, 0.9668], ["Si", 0.3633, 0.8265, 0.59], ["O", 0.102, 0.0525, 0.4716], ["O", 0.5877, 0.826, 0.7669], ["O", 0.5573, 0.6057, 0.7607], ["O", 0.7275, 0.4722, 0.5485], ["O", 0.2952, 0.5587, 0.7781], ["O", 0.3562, 0.3953, 0.9866], ["O", 0.2762, 0.3436, 0.766], ["Si", 0.5749, 0.9935, 0.8836], ["O", 0.6344, 0.0163, 0.5852], ["Si", 0.9775, 0.576, 0.7509], ["Si", 0.3058, 0.0204, 0.643], ["Si", 0.8983, 0.2191, 0.584], ["Si", 0.3755, 0.4881, 0.6161], ["O", 0.3448, 0.9555, 0.6026], ["Si", 0.8378, 0.9418, 0.6734], ["O", 0.7729, 0.1763, 0.5955], ["O", 0.9688, 0.4612, 0.726], ["O", 0.0856, 0.2848, 0.7277], ["Si", 0.1397, 0.573, 0.9416], ["O", 0.2465, 0.6967, 0.678], ["Si", 0.2523, 0.3644, 0.8935], ["O", 0.334, 0.9924, 0.7754], ["O", 0.0999, 0.8578, 0.6917], ["O", 0.2345, 0.8762, 0.4943], ["O", 0.5839, 0.3068, 0.9618], ["O", 0.9816, 0.3816, 0.8851], ["O", 0.1472, 0.2719, 0.585], ["O", 0.0798, 0.068, 0.7102], ["O", 0.7954, 0.3326, 0.4873], ["O", 0.2463, 0.3729, 0.8431], ["O", 0.4717, 0.9677, 0.9144], ["O", 0.3743, 0.3585, 0.6317], ["O", 0.6358, 0.1195, 0.4757], ["O", 0.8725, 0.1545, 0.7796], ["Si", 0.0661, 0.6625, 0.8304], ["Si", 0.7342, 0.8034, 0.8818], ["Si", 0.6896, 0.2091, 0.8696], ["O", 0.2295, 0.1643, 0.8107], ["O", 0.4913, 0.4596, 0.835], ["Si", 0.2616, 0.0316, 0.8166], ["Si", 0.0762, 0.98, 0.672], ["O", 0.3889, 0.3738, 0.9009], ["O", 0.3715, 0.1388, 0.6411], ["Si", 0.7075, 0.2554, 0.9553], ["O", 0.6544, 0.8004, 0.5706], ["Si", 0.2236, 0.6243, 0.566], ["O", 0.1383, 0.2655, 0.5054], ["Si", 0.4511, 0.249, 0.6391], ["Si", 0.0309, 0.2564, 0.8968], ["O", 0.4948, 0.0729, 0.7252], ["O", 0.4169, 0.5689, 0.6535], ["O", 0.9826, 0.1491, 0.5533], ["Si", 0.6498, 0.1331, 0.6108], ["Si", 0.4973, 0.7283, 0.7572], ["Si", 0.8325, 0.4087, 0.5243], ["O", 0.2015, 0.6852, 0.8323], ["O", 0.4167, 0.4664, 0.7217], ["O", 0.2813, 0.1546, 0.7258], ["O", 0.9139, 0.733, 0.5265], ["O", 0.5494, 0.2259, 0.6044], ["O", 0.1896, 0.4813, 0.7133], ["Si", 0.0784, 0.4045, 0.7035], ["O", 0.4153, 0.7288, 0.9529], ["O", 0.8868, 0.9512, 0.954], ["Si", 0.7766, 0.0916, 0.7512], ["Si", 0.2961, 0.2837, 0.8097], ["O", 0.8591, 0.6448, 0.7542], ["Si", 0.15, 0.9731, 0.5106], ["O", 0.742, 0.2786, 0.9074], ["O", 0.322, 0.0241, 0.861], ["Si", 0.9433, 0.5077, 0.8973], ["O", 0.4218, 0.7746, 0.6313], ["Si", 0.0898, 0.283, 0.6298], ["Si", 0.5379, 0.3476, 0.8121], ["Si", 0.3416, 0.9451, 0.9014], ["Si", 0.0356, 0.9092, 0.8412], ["O", 0.8826, 0.5899, 0.5855], ["Si", 0.3618, 0.0438, 0.7299], ["O", 0.5791, 0.385, 0.7666], ["O", 0.2494, 0.7531, 0.5819], ["O", 0.2075, 0.6757, 0.9203], ["O", 0.3306, 0.966, 0.6893], ["O", 0.1935, 0.7471, 0.7547], ["O", 0.6799, 0.9186, 0.9011], ["O", 0.6435, 0.611, 0.4543], ["Si", 0.2733, 0.6878, 0.7899], ["Si", 0.1565, 0.1811, 0.7086], ["Si", 0.9012, 0.1182, 0.8276], ["O", 0.643, 0.102, 0.6602], ["O", 0.1704, 0.2557, 0.9018], ["Si", 0.7214, 0.9092, 0.5878], ["O", 0.6668, 0.596, 0.6185], ["O", 0.5861, 0.4882, 0.9049], ["O", 0.4698, 0.4582, 0.4963], ["O", 0.6022, 0.8451, 0.4917], ["Si", 0.7128, 0.5342, 0.6609], ["O", 0.0453, 0.9113, 0.534], ["O", 0.1518, 0.9511, 0.8196], ["O", 0.4422, 0.8359, 0.5501], ["O", 0.2622, 0.9671, 0.9411], ["O", 0.0529, 0.578, 0.7903], ["O", 0.1555, 0.5932, 0.991], ["O", 0.928, 0.5098, 0.5118], ["O", 0.0215, 0.6692, 0.7115], ["O", 0.197, 0.4621, 0.9216], ["O", 0.7203, 0.9924, 0.7787], ["O", 0.251, 0.5327, 0.6025], ["O", 0.0038, 0.5461, 0.9398], ["Si", 0.5463, 0.4869, 0.736], ["O", 0.9653, 0.226, 0.6276], ["O", 0.8551, 0.8319, 0.7036], ["O", 0.9958, 0.1827, 0.8555], ["Si", 0.4457, 0.5475, 0.5318], ["O", 0.3954, 0.7475, 0.7903], ["O", 0.8831, 0.9091, 0.4788], ["Si", 0.3408, 0.7024, 0.9122], ["O", 0.7797, 0.4378, 0.6338], ["O", 0.1143, 0.6422, 0.4715], ["O", 0.5143, 0.263, 0.6839], ["Si", 0.3838, 0.6943, 0.6687], ["O", 0.4598, 0.493, 0.5775], ["O", 0.6469, 0.2929, 0.8338], ["O", 0.8049, 0.3357, 0.981], ["O", 0.6646, 0.6936, 0.8977], ["O", 0.0075, 0.7832, 0.8236], ["Si", 0.5846, 0.1554, 0.7016], ["O", 0.8928, 0.3422, 0.5623], ["O", 0.5591, 0.9558, 0.8352], ["O", 0.8203, 0.0378, 0.708], ["O", 0.024, 0.7744, 0.9542], ["O", 0.1689, 0.0135, 0.6383], ["Si", 0.1156, 0.1895, 0.5455], ["O", 0.8351, 0.9217, 0.5606]]}, "definitions": "The barrier for holes is the channel's valence edge less the insulator's, and that for electrons is the insulator's conduction edge less the channel's. By our own rule, the glass's valence edge passes over one filled level for every 20 anions, which in oxides usually puts it 0.2 to 0.7 eV under the highest, and with nitrogen can put it further. Its conduction edge passes over up to as many empty levels that are spread over fewer than ten atoms.", "run_times": ["r²SCAN and HSE06 on the channel's crystal in our DFT code (8 atoms): 91 s on 16 vCPUs (AMD EPYC).", "melt, quench and vibrations of the glass with PET-MAD, 6 runs (117 atoms): 2,438 to 2,602 s each on 4 vCPUs (AMD EPYC).", "r²SCAN relaxation of the glass in our DFT code, 6 runs (117 atoms): 114 to 294 s each on 16 vCPUs (AMD EPYC, Intel Xeon).", "levels of the glass in our DFT code, once with HSE06 and twice with dielectric-dependent PBE0, 6 runs (117 atoms): 205 to 374 s each on 16 vCPUs (AMD EPYC, Intel Xeon).", "melt and quench of the insulator on the channel with PET-MAD, 10 runs (259 atoms): 709 to 1,507 s each on 16 vCPUs (AMD EPYC, Intel Xeon).", "r²SCAN relaxation of the stack in our DFT code, 10 runs (259 atoms): 212 to 640 s each on 16 vCPUs (AMD EPYC, Intel Xeon)."]}